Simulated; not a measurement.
{"material": "amorphous SiO₂/largely crystalline HfO₂ with an oxide layer of 75% Mg and 25% Zr", "family": "dipole layers between amorphous silica and largely crystalline hafnia", "design": {"dopant": "Zr", "codopant": "Mg", "share": 75}, "added_cations_1e14_per_cm2": {"Mg": 5.44, "Zr": 1.81}, "method": "Learned potentials made this structure. NEP89 quenched the two films, and PET-MAD relaxed them, and then, with every mass set to 25 u, melted the middle of the stack at 5000 K, held it at 3200 K for 4.5 ps, cooled it to 1400 K in 9 ps and then to 100 K, and relaxed it. r²SCAN at 500 eV (PAW, Γ point, dipole correction) then relaxed it for up to 12 steps, towards 0.12 eV/Å. Atoms tagged 0 stayed where the potentials put them, and those tagged 2 moved as one body. The undoped stacks' and crystalline oxides' values were calculated beforehand in the DFT code, with the same PAW files. A threshold shift is the vacuum step of a blank, which is the same stack with a layer of HfO₂, less this stack's.", "check_against_measurements": "This method missed its check: for six elements, differences between mean shifts were 0.32 V off, where 0.25 was allowed and predicting no change gives 0.44. That supports a large change's direction, and not its size. The other quantities are unchecked. No measured shift was compared for Zr.", "limits": "There is no silicon channel, gate metal or fixed charge, and the layer was put at the interface by hand. The potentials have no explicit long-range electrostatics. PET-MAD's energies favour large dipoles more than r²SCAN's do, so it probably exaggerates differences between layers. The slab's free faces can set its gap. The melt's height is fixed by an assumed volume for each oxide, which the added thickness mostly repeats.", "note": "This is one small glass. Its step scatters from glass to glass by 0.6 to 1.2 V, depending on the layer, so only the mean of many is a prediction. A state's shares are as the DFT code divides it among the atoms, and another division would give other shares.", "zero_of_the_shifts": "The blank only adds HfO₂ to HfO₂, which should shift nothing, yet its vacuum step lies 0.26 ± 0.05 V from that of the stack with no layer, for an unknown cause. So the zero of these shifts is unsure by about that much, and those from the blank were mostly more negative than the measured ones. This layer's mean shift is negative from the blank and positive from the stack with no layer, so the calculation doesn't show which way it moves a threshold.", "threshold_shift_of_all_cells_V": {"mean": -0.155, "standard_error": 0.074, "cells": 128, "mean_from_the_stack_with_no_layer": 0.11}, "r2SCAN": {"vacuum_step_hafnia_less_silica_eV": -1.764, "slab_gap_eV": 3.711, "highest_filled_state_shares": {"O": 0.95, "Si": 0.0, "Hf": 0.04, "Mg": 0.0, "Zr": 0.0}, "lowest_empty_state_shares": {"O": 0.38, "Si": 0.03, "Hf": 0.04, "Mg": 0.02, "Zr": 0.53}, "threshold_shift_V": 0.498, "largest_force_left_eV_per_angstrom": 0.105, "dopants": {"Mg": {"effective_coordination_number": 4.45, "oxygen_bond_angstrom": 2.065, "share_of_its_oxygens_on_Si": 0.67, "share_of_its_oxygens_on_Hf": 0.54}, "Zr": {"effective_coordination_number": 5.15, "oxygen_bond_angstrom": 2.074, "share_of_its_oxygens_on_Si": 0.9, "share_of_its_oxygens_on_Hf": 0.1}}, "Si_O_Si_bridges": 34, "oxygens_on_one_Si": 28, "O_O_bonds": 0}, "structure_from_the_learned_potentials": {"cell_angstrom": [10.5, 10.5, 28.0], "elements": "O O Si O O O O O O Si Si O Si Si Si O O O Si O O O Si O O O Si Si O O Si O O O Si O Si O O Si O O O O O Si O Si O Si Si O O Si Si Si O O O O O Si O O O O Si Si O O O O Hf O O Hf Hf O O Hf O O O Hf O O O O O O O O O Hf O O O Hf Hf O O Hf O Hf O O Hf O Hf O Hf O O O Hf O Hf Hf O O O O O Hf Hf O Hf Hf Hf Hf O O O O O O Hf O O O O Hf O O Mg O Zr Zr Mg O O O O Mg O Mg O Mg Mg O O O", "tags": "011110111000001011111011111000010110111000100010011000110110111011010101211221211111222112112222112221111222212121111222221121121111112211222222111111111111111111", "positions_angstrom": [[4.499, 5.243, 7.89], [2.069, 2.364, 9.343], [3.346, 4.534, 11.71], [5.828, 7.646, 15.7], [1.22, 7.785, 10.113], [5.368, 9.921, 7.72], [3.775, 9.452, 17.205], [0.151, 8.036, 12.479], [7.85, 5.134, 11.033], [0.792, 3.009, 8.54], [7.914, 2.068, 6.266], [8.447, 5.785, 8.399], [2.76, 0.124, 5.526], [0.438, 2.083, 5.756], [7.884, 6.212, 9.859], [2.792, 8.955, 5.112], [1.031, 3.107, 17.308], [8.973, 7.342, 10.358], [9.923, 4.692, 13.984], [3.613, 6.929, 14.398], [9.977, 9.653, 10.446], [0.823, 3.657, 5.371], [2.782, 8.212, 10.353], [6.063, 1.142, 9.724], [3.214, 0.961, 11.274], [8.461, 1.297, 10.746], [2.02, 1.963, 10.89], [3.788, 9.513, 7.913], [1.086, 4.467, 7.822], [6.609, 2.054, 5.261], [2.963, 7.455, 5.943], [3.72, 7.006, 9.846], [4.731, 3.863, 5.636], [6.871, 2.899, 11.742], [4.771, 5.888, 9.388], [4.02, 1.155, 5.107], [2.252, 3.658, 18.25], [5.452, 3.197, 14.949], [5.276, 8.766, 13.366], [8.201, 5.135, 6.942], [9.337, 1.757, 5.513], [6.716, 5.608, 6.373], [0.588, 1.338, 11.418], [8.079, 3.522, 6.97], [2.84, 0.066, 7.145], [6.01, 0.874, 8.135], [6.27, 6.534, 9.578], [5.057, 2.26, 5.793], [9.622, 5.495, 6.172], [9.735, 0.454, 11.312], [6.841, 1.447, 11.122], [3.342, 8.028, 7.42], [1.396, 0.926, 5.065], [5.08, 5.308, 6.361], [4.054, 2.999, 14.19], [9.053, 8.722, 18.377], [7.493, 1.018, 7.456], [4.354, 4.019, 12.906], [2.581, 5.892, 12.031], [1.676, 6.366, 5.96], [4.496, 4.715, 10.531], [5.128, 7.402, 14.218], [10.071, 3.206, 9.521], [4.261, 6.503, 5.562], [3.344, 9.478, 9.484], [8.461, 8.594, 14.672], [0.707, 5.04, 6.309], [10.306, 8.119, 10.863], [0.707, 1.94, 7.338], [2.235, 3.376, 11.658], [5.08, 1.998, 7.406], [2.656, 3.305, 14.925], [9.097, 4.646, 21.396], [2.257, 7.253, 18.318], [7.827, 1.375, 14.801], [3.846, 2.059, 22.501], [7.346, 2.06, 22.503], [1.409, 8.469, 15.084], [5.595, 6.008, 22.876], [1.89, 8.929, 17.03], [2.089, 10.166, 19.301], [5.681, 5.019, 19.28], [10.465, 8.326, 17.666], [9.565, 1.858, 14.081], [0.342, 8.782, 21.12], [9.098, 3.204, 22.925], [3.845, 8.781, 21.117], [2.443, 2.282, 19.101], [9.196, 10.143, 19.146], [3.849, 6.06, 20.917], [9.024, 7.436, 19.397], [9.856, 3.637, 15.298], [7.34, 8.78, 21.118], [9.09, 9.894, 21.403], [7.343, 6.062, 20.917], [9.091, 0.76, 22.875], [7.728, 8.285, 17.531], [0.361, 6.473, 18.799], [5.593, 9.898, 21.406], [7.35, 3.531, 21.109], [2.094, 3.201, 22.919], [0.672, 1.143, 18.794], [5.433, 9.893, 19.239], [7.702, 6.876, 15.233], [9.056, 4.928, 19.191], [0.346, 6.062, 20.916], [5.598, 4.648, 21.394], [5.594, 0.763, 22.882], [0.342, 7.305, 22.506], [0.208, 5.495, 17.127], [3.844, 7.306, 22.506], [5.434, 7.286, 18.275], [9.09, 8.45, 22.93], [7.906, 5.652, 16.931], [6.139, 1.716, 16.092], [5.531, 2.094, 19.131], [7.258, 6.304, 18.753], [0.344, 2.058, 22.5], [2.093, 6.006, 22.872], [3.848, 3.53, 21.107], [2.094, 0.759, 22.873], [0.342, 0.811, 20.916], [0.821, 5.512, 14.169], [7.403, 1.62, 18.938], [7.34, 7.305, 22.507], [9.758, 3.543, 12.822], [9.261, 3.911, 17.409], [2.093, 9.893, 21.401], [5.8, 9.2, 17.207], [3.966, 6.059, 18.775], [3.327, 4.568, 17.431], [1.197, 0.328, 17.057], [9.45, 2.278, 18.716], [1.873, 4.855, 19.325], [3.851, 0.811, 20.918], [2.093, 8.449, 22.928], [4.022, 0.787, 18.746], [8.687, 5.673, 14.01], [7.341, 0.811, 20.919], [0.346, 3.531, 21.105], [5.591, 8.452, 22.935], [2.097, 4.645, 21.394], [9.094, 6.008, 22.874], [5.596, 3.206, 22.92], [6.387, 4.688, 12.391], [3.851, 1.357, 13.882], [4.247, 10.397, 12.562], [1.893, 7.179, 13.396], [10.273, 9.341, 14.148], [6.225, 6.289, 13.714], [2.939, 8.67, 11.95], [9.256, 0.14, 12.844], [4.137, 1.546, 16.859], [7.17, 10.048, 14.0], [7.469, 2.933, 17.254], [2.227, 1.47, 15.676], [7.05, 0.364, 17.519], [1.541, 4.603, 15.832], [8.872, 3.466, 10.953], [0.574, 0.828, 14.629], [5.836, 10.309, 15.469], [6.228, 0.358, 12.186]]}, "structure_after_r2SCAN": {"cell_angstrom": [10.5, 10.5, 28.0], "elements": "O O Si O O O O O O Si Si O Si Si Si O O O Si O O O Si O O O Si Si O O Si O O O Si O Si O O Si O O O O O Si O Si O Si Si O O Si Si Si O O O O O Si O O O O Si Si O O O O Hf O O Hf Hf O O Hf O O O Hf O O O O O O O O O Hf O O O Hf Hf O O Hf O Hf O O Hf O Hf O Hf O O O Hf O Hf Hf O O O O O Hf Hf O Hf Hf Hf Hf O O O O O O Hf O O O O Hf O O Mg O Zr Zr Mg O O O O Mg O Mg O Mg Mg O O O", "tags": "011110111000001011111011111000010110111000100010011000110110111011010101211221211111222112112222112221111222212121111222221121121111112211222222111111111111111111", "positions_angstrom": [[4.499, 5.243, 7.89], [2.081, 2.348, 9.324], [3.432, 4.37, 11.666], [5.988, 7.441, 15.597], [1.267, 7.603, 10.068], [5.368, 9.921, 7.72], [4.023, 9.24, 17.131], [0.262, 7.877, 12.451], [7.836, 4.958, 10.978], [0.792, 3.009, 8.54], [7.914, 2.068, 6.266], [8.447, 5.785, 8.399], [2.76, 0.124, 5.526], [0.438, 2.083, 5.756], [7.895, 6.108, 9.88], [2.792, 8.955, 5.112], [1.278, 2.84, 17.176], [9.003, 7.187, 10.451], [10.066, 4.492, 13.895], [3.734, 6.695, 14.392], [10.078, 9.474, 10.368], [0.823, 3.657, 5.371], [2.801, 8.111, 10.314], [6.063, 1.132, 9.721], [3.276, 0.862, 11.235], [8.521, 1.099, 10.624], [2.072, 1.858, 10.847], [3.788, 9.513, 7.913], [1.086, 4.467, 7.822], [6.609, 2.054, 5.261], [2.963, 7.455, 5.943], [3.792, 6.949, 9.85], [4.731, 3.863, 5.636], [7.032, 2.689, 11.809], [4.813, 5.814, 9.393], [4.02, 1.155, 5.107], [2.508, 3.373, 18.109], [5.642, 2.97, 14.803], [5.312, 8.555, 13.28], [8.201, 5.135, 6.942], [9.337, 1.757, 5.513], [6.716, 5.608, 6.373], [0.64, 1.195, 11.335], [8.079, 3.522, 6.97], [2.84, 0.066, 7.145], [6.01, 0.874, 8.135], [6.297, 6.47, 9.616], [5.057, 2.26, 5.793], [9.622, 5.495, 6.172], [9.803, 0.287, 11.206], [6.932, 1.282, 11.087], [3.342, 8.028, 7.42], [1.396, 0.926, 5.065], [5.08, 5.308, 6.361], [4.222, 2.774, 14.089], [9.294, 8.436, 18.244], [7.493, 1.018, 7.456], [4.48, 3.804, 12.808], [2.724, 5.75, 12.01], [1.676, 6.366, 5.96], [4.529, 4.58, 10.455], [5.237, 7.191, 14.143], [10.069, 3.168, 9.506], [4.261, 6.503, 5.562], [3.336, 9.418, 9.483], [8.6, 8.388, 14.567], [0.707, 5.04, 6.309], [10.372, 7.952, 10.851], [0.707, 1.94, 7.338], [2.281, 3.246, 11.666], [5.08, 1.998, 7.406], [2.831, 3.084, 14.826], [9.35, 4.351, 21.256], [2.514, 6.975, 18.193], [8.004, 1.183, 14.704], [4.098, 1.764, 22.362], [7.598, 1.765, 22.364], [1.584, 8.299, 15.017], [5.847, 5.713, 22.737], [2.141, 8.697, 16.969], [2.309, 9.868, 19.153], [5.932, 4.747, 19.148], [10.724, 8.057, 17.572], [9.718, 1.66, 13.947], [0.594, 8.488, 20.98], [9.351, 2.909, 22.786], [4.098, 8.487, 20.978], [2.673, 2.005, 18.986], [9.425, 9.853, 19.018], [4.102, 5.765, 20.778], [9.255, 7.158, 19.268], [10.03, 3.422, 15.194], [7.592, 8.486, 20.979], [9.342, 9.6, 21.264], [7.596, 5.767, 20.778], [9.343, 0.465, 22.736], [7.978, 8.016, 17.374], [0.614, 6.198, 18.677], [5.846, 9.603, 21.267], [7.602, 3.237, 20.97], [2.347, 2.906, 22.78], [0.892, 0.889, 18.662], [5.712, 9.653, 19.116], [7.857, 6.67, 15.133], [9.299, 4.649, 19.07], [0.598, 5.768, 20.777], [5.85, 4.353, 21.255], [5.846, 0.468, 22.743], [0.595, 7.01, 22.367], [0.431, 5.236, 17.016], [4.096, 7.011, 22.366], [5.685, 7.026, 18.161], [9.342, 8.155, 22.791], [8.123, 5.401, 16.802], [6.336, 1.512, 15.985], [5.765, 1.829, 19.007], [7.494, 6.035, 18.625], [0.596, 1.764, 22.36], [2.346, 5.711, 22.733], [4.1, 3.235, 20.968], [2.346, 0.464, 22.734], [0.594, 0.516, 20.777], [0.952, 5.325, 14.09], [7.625, 1.326, 18.811], [7.592, 7.011, 22.368], [9.896, 3.366, 12.722], [9.459, 3.65, 17.294], [2.346, 9.598, 21.262], [6.046, 8.968, 17.074], [4.226, 5.782, 18.636], [3.597, 4.284, 17.314], [1.427, 0.086, 16.931], [9.676, 1.997, 18.571], [2.116, 4.565, 19.187], [4.104, 0.516, 20.779], [2.346, 8.154, 22.789], [4.252, 0.521, 18.61], [8.817, 5.454, 13.915], [7.593, 0.517, 20.78], [0.598, 3.236, 20.966], [5.843, 8.158, 22.796], [2.35, 4.35, 21.255], [9.346, 5.713, 22.735], [5.849, 2.911, 22.781], [6.477, 4.475, 12.399], [4.003, 1.13, 13.809], [4.336, 10.201, 12.439], [2.021, 7.022, 13.363], [10.411, 9.166, 14.085], [6.339, 6.094, 13.626], [2.959, 8.546, 11.911], [9.339, -0.05, 12.737], [4.345, 1.335, 16.757], [7.322, 9.856, 13.876], [7.665, 2.697, 17.167], [2.394, 1.237, 15.54], [7.296, 0.114, 17.36], [1.719, 4.378, 15.708], [8.899, 3.334, 10.942], [0.709, 0.622, 14.515], [6.016, 10.101, 15.357], [6.333, 0.136, 12.09]]}, "run_times": ["melt and quench of 2 cells with the learned potential PET-MAD, 64 runs (162 atoms): 2,016 to 4,498 s each on 4 vCPUs (AMD EPYC, Intel Xeon).", "r²SCAN relaxation, 128 runs (162 atoms): 100 to 1,011 s each on 16 vCPUs (AMD EPYC, Intel Xeon).", "HSE06 single point, 4 runs (162 atoms): 415 to 846 s each on 16 vCPUs (AMD EPYC, Intel Xeon)."]}